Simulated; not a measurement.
{"material": "amorphous Sb₃₅Ge₁₇Se₄₈", "nominal_atomic_percent": {"Ge": 17.0, "Sb": 35.0, "Se": 48.0}, "how_its_cells_were_made": "A learned potential (a NEP) cooled 6 melts of about 100 atoms (starting temperature 1200 K) at 0.7 K/ps, under 0.3 GPa, and another, PET-MAD, annealed them. VASP, in r²SCAN+rVV10 without spin, then relaxed each glass's atoms and volume at 0 K. The melts were cooled under a load, which was chosen to bring six trial glasses near their measured densities. So fast a quench leaves more disorder than a real glass has, and the composition may really crystallise or unmix.", "cells": 6, "density": {"method": "The volume that VASP's r²SCAN+rVV10 gave after the learned potential's quench.", "known_error": "It was about 4% under the measured density in 32 chalcogenide glasses and films.", "g_per_cm3": 5.13}, "thermal_conductivity": {"method": "Calculated by the harmonic theory of Allen and Feldman, in r²SCAN+rVV10 without spin, by our plane-wave PAW DFT code. That relaxed each cell's atoms again at its volume, to 0.003 eV/Å, and found its force constants by perturbation theory, at 300 eV and Γ. They were interpolated to 4×4×4 wavevectors, with the long-ranged forces of the Born charges. Those forces are left out in cells 3 and 5, where the filled and empty levels at that k-point, which may be a defect's, lie within 0.5 eV, and the levels there are smeared by 0.05 eV. A mode's diffusivity sums its couplings to the others by the heat flux, and we gave that sum's delta function a Gaussian's standard deviation of 0.35 to 0.37 meV, which is four spacings of the lower half of the modes. The modes have Bose–Einstein statistics, and the structure is frozen at every temperature. Anharmonicity, the long free paths of sound waves, any electrons' heat and a film's interfaces are left out.", "known_error": "It usually reads low, and it failed its check on changes. For about 35 chalcogenide glasses and films at room temperature, it gave a median of about 0.75 of the measured value, and 0.6 to 1.15 for eight in ten. Most bulk selenides read about 0.7, as did Ge₂Sb₂Te₅, the best-measured film, while one laboratory's films and two Te-rich glasses mostly read high. It followed the changes among bulk Ge–Ga–Se glasses, but among like tellurides it did worse than assuming none. Other temperatures are unchecked, and many such glasses soften or crystallise below 600 K.", "numerical_tests": "In tests on about ten chalcogenide cells, another k-point moved the value at 300 K by up to 4%, and the recommended 500 eV by about 1% at most. Leaving out the Born charges' forces lowered it by 2 to 6%. VASP's force constants, with our own sum, gave 7% more in one cell. Twice the atoms moved GeSe₂'s by −1 ± 3%.", "cautions": ["Some of these results are doubtful; see the notes after them."], "at_300_k_w_per_m_k": 0.15, "its_standard_error_over_the_cells": 0.004, "by_cell_at_300_k_w_per_m_k": {"1": 0.15, "2": 0.151, "3": 0.154, "4": 0.135, "5": 0.163, "6": 0.149}, "thermal_diffusivity_at_300_k_mm2_per_s": 0.113, "by_temperature_w_per_m_k": {"100 K": 0.138, "150 K": 0.145, "200 K": 0.148, "250 K": 0.149, "300 K": 0.15, "400 K": 0.151, "500 K": 0.151, "600 K": 0.152}, "notes_on_the_results": {"cautions": ["In cells 2, 3 and 5, some interpolated modes away from Γ are imaginary, and are left out."]}}, "minimum_thermal_conductivity": {"method": "Cahill and Pohl's formula, for comparison, with the speeds of sound from Voigt's averages of VASP's r²SCAN+rVV10 elastic constants. For those a learned potential proposed how the ions follow a strain.", "known_error": "It reads high. For about 35 chalcogenides, the value at 300 K was a median 1.3 times the measured one, and 1.1 to 2.1 for eight in ten. Such cells' Young's moduli average about 14% under the measured ones, so the speeds are probably a little low.", "longitudinal_and_transverse_speeds_km_per_s": [2.37, 1.26], "at_300_k_w_per_m_k": 0.28, "at_high_temperature_w_per_m_k": 0.28}, "thermodynamics": {"method": "Our harmonic sums over the same r²SCAN+rVV10 modes of our DFT code, at constant volume.", "known_error": "They weren't checked against measurements. They leave out anharmonicity, expansion, the glass transition and the configurational entropy.", "heat_capacity_j_per_g_k": {"100 K": 0.2, "150 K": 0.232, "200 K": 0.246, "250 K": 0.254, "300 K": 0.258, "400 K": 0.262, "500 K": 0.265, "600 K": 0.266}, "vibrational_entropy_at_300_k_j_per_k_and_mole_of_atoms": 43.6, "zero_point_energy_mev_per_atom": 23.3}, "vibrations": {"method": "Our sums over the same harmonic r²SCAN+rVV10 modes and Allen–Feldman diffusivities of our DFT code, with the cells pooled. A participation ratio is 1 where all atoms share a mode's energy equally.", "known_error": "They weren't checked against measurements. In four cells of various glasses, VASP's wavenumbers agreed within about 5 cm⁻¹ (root mean square). So small a cell describes the lowest band poorly, and overstates a localised mode's participation ratio.", "columns": ["per cent of the modes", "their mean diffusivity in mm²/s", "per cent of the conductivity at 300 K", "their mean participation ratio at Γ", "per cent of the infrared intensity at Γ, by the Born charges of cells 1, 2, 4 and 6"], "by_wavenumber_per_cm": {"0 to 20": [2.6, 0.48, 11.5, 0.35, 0.6], "20 to 40": [8.8, 0.294, 23.8, 0.47, 2.6], "40 to 60": [11.8, 0.209, 22.6, 0.49, 3.8], "60 to 80": [12.6, 0.147, 16.9, 0.46, 6.1], "80 to 100": [10.7, 0.104, 10.1, 0.4, 6.8], "100 to 120": [7.0, 0.065, 4.1, 0.29, 6.6], "120 to 140": [5.2, 0.039, 1.8, 0.16, 7.9], "140 to 160": [6.5, 0.031, 1.8, 0.14, 10.1], "160 to 180": [7.5, 0.035, 2.2, 0.16, 12.9], "180 to 200": [7.8, 0.039, 2.6, 0.18, 12.6], "200 to 220": [7.0, 0.029, 1.7, 0.14, 8.1], "220 to 240": [4.0, 0.013, 0.4, 0.07, 4.9], "240 to 260": [2.7, 0.012, 0.3, 0.06, 5.9], "260 to 280": [3.1, 0.008, 0.2, 0.05, 6.3], "280 to 300": [2.2, 0.006, 0.1, 0.04, 4.4], "300 to 320": [0.3, 0.001, 0.0, 0.03, 0.4]}}, "dielectric_response": {"method": "Perturbation theory in r²SCAN+rVV10 by our DFT code, on one shifted k-point, with the ions' part from the harmonic modes at Γ. One soft mode can dominate that part in a cell, so these are medians over cells 1, 2, 4 and 6.", "known_error": "These weren't checked against measurements, and defect levels in a quenched cell's gap can inflate them. In 99 chalcogenide cells the electronic constant was a median 6% above that of a method in VASP, and the static one 9%. In cells 1, 2, 4 and 6, the program warned that the k-points may be too few for this response.", "electronic_dielectric_constant": 12.7, "static_dielectric_constant": 27.3, "mean_born_charges_e": {"Ge": 2.13, "Sb": 1.77, "Se": -2.07}}, "run_times": ["r²SCAN+rVV10 relaxation, perturbation theory with a field and Allen–Feldman sums in our DFT code, 4 runs (98 to 102 atoms): 750 to 1,204 s each on 16 vCPUs (AMD EPYC).", "r²SCAN+rVV10 relaxation, perturbation theory and Allen–Feldman sums in our DFT code, 2 runs (98 atoms): 869 to 1,018 s each on 16 vCPUs (AMD EPYC)."]}